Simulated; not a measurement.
{"formula": "Ca3Fe2Si3O12", "space_group": "Ia-3d", "property": "magnetic ordering temperature, exchange couplings and magnons", "method": {"name": "r²SCAN+U (U = 2.5 eV on Fe) fit to collinear orders' energies, with a classical Monte Carlo", "program": "The DFT code and UppASD 6.0.2", "known_error": "On oxides and fluorides with a U it was mostly too low, and came within a quarter of the measured ordering temperature for 7 of 9 in our first test but only 1 of 11 in a second, where it gave 0.1 to 2 times the measured one, and it was far too high for a ferromagnetic iodide."}, "notes": ["The couplings are from the energies of collinear orders, with the relaxed crystal held. 9 runs were made, in cells of up to 160 atoms. The k-meshes have 8 to 27 points.", "The Curie–Weiss temperature is much rougher than an ordering temperature, and can have the wrong sign where couplings compete.", "A coupling's neighbours are the number of such pairs that an atom of its first site has, on average.", "With the same couplings, quantum spins S would have mean-field and Curie–Weiss temperatures (S + 1)/S times as large as these classical ones.", "With a U the couplings and magnons may still be too strong. Classical spins order too low, which can hide that in the temperature.", "The remaining notes are on the crystal's structure and ground state.", "In our tests on oxides, the gap in r²SCAN with a U missed measured ones by 0.5 eV on average, and was about as often too wide as too narrow.", "r²SCAN+U can choose the wrong magnetic order, or give one to a crystal that really has none."], "caution": "Some of these results are doubtful; see the notes after them.", "structure": {"cell": {"a": 12.071}, "sites": [["Ca", "24c", 0.125, 0, 0.25], ["Fe", "16a", 0, 0, 0], ["Si", "24d", 0.375, 0, 0.25], ["O", "96h", 0.0395, 0.049, 0.6558]], "relaxed_in": "r²SCAN+U (U = 2.5 eV on Fe)", "starting_structure": "a measured one from the Crystallography Open Database"}, "values": {"neel_temperature_K": 12, "mean_field_temperature_K": 18, "curie_weiss_temperature_K": -38, "model_keeps_the_order": true, "magnon_bandwidth_meV": 2.3, "fastest_magnon_speed_km_per_s": 1.2, "mean_spins_with_what_they_induce_μB": {"Fe": 5.0}, "chief_couplings": [{"pair": "Fe–Fe", "distance_Å": 5.23, "neighbours": 2, "spins": "half opposed", "J_meV": -1.03}, {"pair": "Fe–Fe", "distance_Å": 5.23, "neighbours": 6, "spins": "half opposed", "J_meV": -0.51}, {"pair": "Fe–Fe", "distance_Å": 6.04, "neighbours": 6, "spins": "opposed", "J_meV": -0.77}, {"pair": "Fe–Fe", "distance_Å": 8.54, "neighbours": 12, "spins": "parallel", "J_meV": 0.0}]}, "measured": ["Measured: Néel temperature 11 K (andradite garnet).", "Measured: Néel temperature 12 K (garnet)."], "ground_state": {"method": "r²SCAN+U", "program": "dft", "energy_above_hull_meV_per_atom": 0, "magnetic_order": "antiferromagnetic"}, "notes_on_the_results": {"notes": ["They are fitted to E = −Σ J e·e over pairs of unit vectors, so a positive J favours parallel spins. There are 4 couplings, out to 8.5 Å, which take in those of longer bonds. The fit misses the energies by 0.00 meV per spin, where those energies span 7.2 meV per spin.", "All of one atom's couplings add up to: Fe +4.62 meV. In such a sum each counts as positive where it favours this order. In the model, parallel spins lie 7.2 meV per spin above this order, with the structure held.", "In the model this order is stable against every small turn, so no spiral, canting or other order lies lower.", "Couplings that oppose this order cancel 36% of those that favour it. The Monte Carlo's figure is sensitive to errors in that share.", "The magnons are from linear spin-wave theory without anisotropy. The lowest branch's long waves travel at up to 0.63 km/s. Another branch, with little or no gap, reaches 1.2 km/s, by the same theory in our own scripts. The second is taken as the magnons' speed."]}, "run_times": {"this_property": ["r²SCAN+U single point, 9 runs (spin-polarised): from 17 s (80 atoms, 3×3×3 k-mesh) to 64 s (160 atoms, 2×2×2 k-mesh) on 16 vCPUs (AMD EPYC), summing to 4.9 min.", "UppASD, classical Heisenberg Monte Carlo temperature scan with the model's ground state and spin waves (16 spins and 208 couplings per cell, supercells of some thousands of spins): 32 s on 16 vCPUs (AMD EPYC).", "Together these used 86 vCPU-minutes."]}}